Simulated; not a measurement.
{"formula": "Mg2In2Se5", "space_group": "P-3m1", "property": "electric field gradients and quadrupole couplings", "method": {"name": "r²SCAN+rVV10", "program": "dft", "known_error": "In our tests on 74 crystals, 83 quadrupole couplings of various elements lay typically 10% from the measured ones, and within 25% four times in five, though small ones can be far off."}, "notes": ["The gradients are for atoms at rest. Vzz is the tensor's principal value of largest size. A coupling is the size of eQVzz/h, for the isotope's tabulated quadrupole moment Q (Stone, IAEA, INDC(NDS)-0833, 2021). A site's number counts its element's sites in the structure's order.", "Spin–orbit coupling is left out, which can move the gradients at and beside In. In our tests it moved some heavy elements' by next to nothing, and Bi's in Bi₂Se₃ by over half."], "caution": "The crystal's structure or ground state is in some doubt; see the notes after the results.", "values": {"sites": {"Mg": {"Vzz_1e21_V_per_m2": 0.23, "asymmetry": 0.0, "isotope": "25Mg", "quadrupole_coupling_size_MHz": 1.09, "highest_NQR_line_MHz": 0.327}, "In": {"Vzz_1e21_V_per_m2": -10.3, "asymmetry": 0.0, "Vzz_axis": "along c (towards a neighbouring Se)", "isotope": "115In", "quadrupole_coupling_size_MHz": 192, "highest_NQR_line_MHz": 32.1}, "Se1": {"Vzz_1e21_V_per_m2": -3.88, "asymmetry": 0.0}, "Se2": {"Vzz_1e21_V_per_m2": -8.51, "asymmetry": 0.0}, "Se3": {"Vzz_1e21_V_per_m2": 29.7, "asymmetry": 0.0}}}, "structure": {"cell": {"a": 4.021, "c": 16.431}, "sites": [["Mg", "2d", "1/3", "2/3", 0.0957], ["In", "2d", "1/3", "2/3", 0.6714], ["Se", "1a", 0, 0, 0], ["Se", "2d", "1/3", "2/3", 0.404], ["Se", "2d", "1/3", "2/3", 0.8233]], "relaxed_in": "r²SCAN+rVV10", "starting_structure": "a calculated one, made by putting other elements into a structure from the Materials Project or the Crystallography Open Database and relaxing it with the learned potential PET-OMat"}, "ground_state": {"method": "r²SCAN+rVV10", "program": "dft", "energy_above_hull_meV_per_atom": 11, "magnetic_order": "none"}, "notes_on_the_results": {"notes": ["By Löwdin's projections, In's p orbital along the axis of Vzz holds 0.56 electrons, and the two across it 0.50 each on average. These counts move charge from anions to cations, so they compare only between sites with like neighbours, and to about 0.03 electron. In our tests an imbalance of under 0.2 electron followed the gradient poorly.", "The remaining notes are on the crystal's structure and ground state.", "At its size, the gap in r²SCAN+rVV10 is typically 20 to 40% too narrow, by our tests, and can be under half the real one."]}, "run_times": {"this_property": ["r²SCAN+rVV10 single point with electric field gradients (9 atoms, 225 k-points): 14 s on 4 vCPUs (AMD EPYC).", "r²SCAN+rVV10 single point (9 atoms, 225 k-points): 17 s on 4 vCPUs (AMD EPYC).", "Together these used 2.1 vCPU-minutes."]}}